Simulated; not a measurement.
{"formula": "CrPt8", "space_group": "I4/mmm", "property": "electric field gradients and quadrupole couplings", "method": {"name": "r²SCAN", "program": "dft", "known_error": "These runs use the DFT code's usual PAW data, as the ground state did."}, "notes": ["The gradients are for atoms at rest. Vzz is the tensor's principal value of largest size. A coupling is the size of eQVzz/h, for the isotope's tabulated quadrupole moment Q (Stone, IAEA, INDC(NDS)-0833, 2021). A site's number counts its element's sites in the structure's order.", "Spin–orbit coupling is left out, which can move the gradients at and beside Pt. In our tests it moved some heavy elements' by next to nothing, and Bi's in Bi₂Se₃ by over half.", "The gradients are those of the magnetic state, whose order, uneven filling of the orbitals or slight distortion can give a site a gradient or an asymmetry that the structure's symmetry forbids. Where it makes a site's atoms differ, the largest is given. An NQR line leaves out the hyperfine field of that order, which would split it.", "The remaining notes are on the crystal's structure and ground state.", "r²SCAN can give a metal moments that are too large, or that the real one lacks, and can choose the wrong order."], "caution": "Some of these results are doubtful; see the notes after them.", "values": {"sites": {"Cr": {"Vzz_1e21_V_per_m2": -0.46, "asymmetry": 0.0, "isotope": "53Cr", "quadrupole_coupling_size_MHz": 1.66, "highest_NQR_line_MHz": 0.829}, "Pt1": {"Vzz_1e21_V_per_m2": -1.64, "asymmetry": 0.16, "Vzz_axis": "at right angles to c"}, "Pt2": {"Vzz_1e21_V_per_m2": 0.76, "asymmetry": 0.8, "Vzz_axis": "at right angles to c (along its bonds to Cr and Pt)"}}}, "structure": {"cell": {"a": 8.328, "c": 3.906}, "sites": [["Cr", "2a", 0, 0, 0], ["Pt", "8h", 0.3371, 0.3371, 0], ["Pt", "8i", 0.3296, 0, 0]], "relaxed_in": "r²SCAN", "starting_structure": "a calculated one, made by putting other elements into a structure from the Materials Project or the Crystallography Open Database and relaxing it with the learned potential PET-OMat"}, "ground_state": {"method": "r²SCAN", "program": "dft", "energy_above_hull_meV_per_atom": 0, "magnetic_order": "ferromagnetic"}, "notes_on_the_results": {"notes": ["At Pt2, a coarser mesh of k-points changes the gradient by 8%.", "By Löwdin's projections in the DFT code, Pt1's d orbitals hold 8.95 electrons, and dxy + dx²−y² − (dxz + dyz)/2 − dz² is +0.06, with z along the axis of Vzz; Pt2's d orbitals hold 8.95 electrons, and dxy + dx²−y² − (dxz + dyz)/2 − dz² is −0.04, with z along the axis of Vzz. These counts move charge from anions to cations, so they compare only between sites with like neighbours, and to about 0.03 electron. A positive imbalance makes Vzz more positive, but uneven p orbitals, which aren't counted, often outweigh it.", "The gradient at Pt1 and Pt2 is what is left of large parts that cancel.", "At Cr, a coarser mesh of k-points may change the gradient by up to a quarter, or by 0.04 × 10²¹ V/m² where it is small.", "We haven't compared a gradient at Pt1 and Pt2 with measurement, so the known error doesn't cover it.", "Where the asymmetry is near 1, Vzz's sign and axis say little."]}, "run_times": {"this_property": ["r²SCAN single point with electric field gradients (9 atoms, 3,000 k-points, spin-polarised): 1.9 min on 16 vCPUs (Intel Xeon).", "r²SCAN single point with electric field gradients on a coarser k-mesh as a check (9 atoms, 1,440 k-points, spin-polarised): 3.0 min on 4 vCPUs (Intel Xeon).", "r²SCAN single point (9 atoms, 648 k-points, spin-polarised): 79 s on 4 vCPUs (AMD EPYC).", "Together these used 47 vCPU-minutes."]}}